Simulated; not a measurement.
{"formula": "HfZr2InC", "space_group": "P4/mmm", "property": "relaxed structure and formation energy", "method": {"name": "r²SCAN", "program": "dft", "known_error": "On alloys and other crystals with few anions or none in our tests, it missed measured formation enthalpies by 0.05 eV per atom and volumes by 1.5% on average. Its competing phases and elements may have used any of our builds. Put on one zero, their energies agreed within 0.13 meV per atom in nine of ten, but about one magnetic run in fifty ended in another state."}, "notes": ["A learned potential took the relaxation's first steps, and DFT finished it. No distortion of lower symmetry was looked for, except any that an order of spins or orbitals brings, so the crystal may be unstable against one.", "The values with spin–orbit coupling rest on a further run, with no atom moved. All the others leave it out.", "The hull is built from a list of measured and predicted phases of these elements, in the same method. Most of those were relaxed by a learned potential and then loosely by DFT, which in a few left the potential's cell as it was.", "In our tests the cohesive energies of 22 transition metals missed by 0.4 eV per atom on average, and a compound carries its elements' errors in proportion.", "The states at the Fermi level are averaged over about 0.1 eV.", "Our list of phases has no other structure of this formula, so none was compared."], "values": {"formation_energy_eV_per_atom": -0.612, "energy_above_hull_meV_per_atom": 69, "cohesive_energy_eV_per_atom": 6.16, "band_gap_eV": 0.0, "states_at_fermi_level_per_eV_per_atom": 0.46, "unenhanced_sommerfeld_coefficient_mJ_per_K2_per_mol_of_atoms": 1.09, "density_g_per_cm3": 8.63, "volume_Å3_per_atom": 18.78, "magnetic_order": "none", "formation_energy_with_spin_orbit_eV_per_atom": -0.615, "band_gap_with_spin_orbit_eV": 0.0, "states_at_fermi_level_with_spin_orbit_per_eV_per_atom": 0.47, "dimensions_of_bonding": 3, "is_polar": false, "nearest_neighbours_Å": {"Hf–C": 2.24, "Zr–C": 2.29, "Zr–In": 3.2}, "neighbours": {"Hf": "2 C at 2.24 Å (180° apart), 8 Zr at 3.20 Å and 4 In at 3.23 Å", "Zr": "2 C at 2.29 Å (180° apart), 4 Hf at 3.20 Å, 4 In at 3.20 Å and 4 Zr at 3.23 Å", "In": "8 Zr at 3.20 Å and 4 Hf at 3.23 Å [cuboctahedron]", "C": "2 Hf at 2.24 Å and 4 Zr at 2.29 Å [CHf₂Zr₄ octahedron]"}, "lowest_mixture_of_other_formulas": [{"formula": "Hf3InC2", "space_group": "P6_3/mmc", "share_of_atoms": 0.4, "formation_energy_eV_per_atom": -0.935, "structure_is_from": "Alexandria"}, {"formula": "Zr3InC", "space_group": "Cmcm", "share_of_atoms": 0.333, "formation_energy_eV_per_atom": -0.683, "structure_is_from": "Alexandria"}, {"formula": "Zr3In", "space_group": "Pm-3m", "share_of_atoms": 0.267, "formation_energy_eV_per_atom": -0.298, "structure_is_from": "the Materials Project"}], "energy_above_that_mixture_meV_per_atom": 69}, "structure": {"cell": {"a": 4.573, "c": 4.49}, "sites": [["Hf", "1a", 0, 0, 0], ["Zr", "2e", 0, 0.5, 0.5], ["In", "1c", 0.5, 0.5, 0], ["C", "1b", 0, 0, 0.5]], "relaxed_in": "r²SCAN", "before_relaxation": {"source": "a calculated one from the Alexandria database", "space_group": "P4/mmm", "cell": {"a": 4.595, "c": 4.502}, "sites": [["Hf", "1a", 0, 0, 0], ["Zr", "2e", 0, 0.5, 0.5], ["In", "1c", 0.5, 0.5, 0], ["C", "1b", 0, 0, 0.5]]}}, "notes_on_the_results": {"notes": ["The formation energy is relative to hcp Hf, ω-Zr (lower in r²SCAN than its usual form), tetragonal In and graphite.", "No lower state came from starting with parallel or opposed spins."]}, "run_times": {"relaxation_and_ground_state": ["The learned potential PET-MAD, first guess at the structure, which DFT may not use (5 atoms): 18 s on 4 vCPUs (AMD EPYC).", "r²SCAN single point, 13 runs: from 4 s (5 atoms, 320 k-points, light settings) to 17 s (10 atoms, 160 k-points, spin-polarised, light settings) on 4 vCPUs (AMD EPYC), summing to 2.1 min.", "r²SCAN relaxation (5 atoms, 384 k-points, 5 steps): 10 s on 4 vCPUs (AMD EPYC).", "r²SCAN single point with band energies (5 atoms, 432 k-points, bands at 201 k-points): 10 s on 4 vCPUs (AMD EPYC).", "r²SCAN single point with density of states (5 atoms, 250 k-points, 2,000-point k-mesh for the density of states): 10 s on 4 vCPUs (AMD EPYC).", "r²SCAN+SOC single point with density of states (5 atoms, 250 k-points, 2,000-point k-mesh for the density of states): 11 s on 16 vCPUs (Intel Xeon).", "Together these used 15 vCPU-minutes."]}}